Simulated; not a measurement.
{"formula": "Ca4Si2O7F2", "space_group": "P2_1/c", "property": "infrared spectrum", "method": {"name": "r²SCAN, from the harmonic vibrations at Γ and the Born charges", "program": "dft", "known_error": "In our tests of r²SCAN on 200 measured infrared and Raman lines of 41 crystals, half of the frequencies were within 1.6% and nine in ten within 7%, soft ones worst, but no intensity was compared with a measurement."}, "notes": ["By symmetry, the optical modes are 45Ag + 45Bg, seen in Raman spectra alone; and 44Au + 43Bu, seen in infrared spectra alone.", "Only a few kinds of bond are examined in naming a mode's motion, so it may also stretch others.", "The lines are at their harmonic, transverse frequencies. Stability away from Γ wasn't calculated. Intensities are areas, averaged over directions and for a mole of the formula as it's written. A relative one has the largest as 100, and is null where symmetry forbids the line. Brackets give the direction of the field that is absorbed. Only the main shares of the kinetic energy are given.", "The remaining notes are on the crystal's structure and ground state.", "The gap in r²SCAN is typically 20 to 30% too narrow, by our tests."], "caution": "Some of these results are doubtful; see the notes after them.", "values": {"infrared_active_lines": 87, "strongest_line_cm-1": 969, "its_intensity_km_per_mol": 1435, "total_intensity_km_per_mol": 8489, "highest_polar_longitudinal_frequency_cm-1": 1075, "lines": [{"frequency_cm-1": 79, "symmetry": "Ag", "relative_intensity": null, "raman_active": true, "kinetic_energy": "O 48%, Ca 41%"}, {"frequency_cm-1": 85, "symmetry": "Bg", "relative_intensity": null, "raman_active": true, "kinetic_energy": "O 52%, Ca 37%"}, {"frequency_cm-1": 97, "symmetry": "Ag", "relative_intensity": null, "raman_active": true, "kinetic_energy": "Ca 42%, O 36%, Si 18%"}, {"frequency_cm-1": 99, "symmetry": "Au (∥ b)", "relative_intensity": 1, "raman_active": false, "kinetic_energy": "O 55%, Ca 29%"}, {"frequency_cm-1": 104, "symmetry": "Bu (⊥ b)", "relative_intensity": 0, "raman_active": false, "kinetic_energy": "O 59%, Ca 25%"}, {"frequency_cm-1": 105, "symmetry": "Bg", "relative_intensity": null, "raman_active": true, "kinetic_energy": "O 53%, Ca 32%"}, {"frequency_cm-1": 107, "symmetry": "Au (∥ b)", "relative_intensity": 0, "raman_active": false, "kinetic_energy": "Ca 42%, O 41%"}, {"frequency_cm-1": 111, "symmetry": "Ag", "relative_intensity": null, "raman_active": true, "kinetic_energy": "O 49%, Ca 31%, Si 18%"}, {"frequency_cm-1": 115, "symmetry": "Bg", "relative_intensity": null, "raman_active": true, "kinetic_energy": "Ca 46%, O 37%"}, {"frequency_cm-1": 117, "symmetry": "Au (∥ b)", "relative_intensity": 0, "raman_active": false, "kinetic_energy": "O 47%, Ca 30%, F 17%"}, {"frequency_cm-1": 118, "symmetry": "Ag", "relative_intensity": null, "raman_active": true, "kinetic_energy": "O 56%, Ca 24%, Si 15%"}, {"frequency_cm-1": 121, "symmetry": "Ag", "relative_intensity": null, "raman_active": true, "kinetic_energy": "O 50%, Ca 31%"}, {"frequency_cm-1": 124, "symmetry": "Bu (⊥ b)", "relative_intensity": 4, "raman_active": false, "kinetic_energy": "O 54%, Ca 31%"}, {"frequency_cm-1": 124, "symmetry": "Bu (⊥ b)", "relative_intensity": 3, "raman_active": false, "kinetic_energy": "O 40%, Ca 38%"}, {"frequency_cm-1": 126, "symmetry": "Au (∥ b)", "relative_intensity": 0, "raman_active": false, "kinetic_energy": "Ca 46%, O 43%"}, {"frequency_cm-1": 128, "symmetry": "Bg", "relative_intensity": null, "raman_active": true, "kinetic_energy": "O 48%, Ca 35%"}, {"frequency_cm-1": 140, "symmetry": "Bu (⊥ b)", "relative_intensity": 4, "raman_active": false, "kinetic_energy": "O 59%, Ca 34%"}, {"frequency_cm-1": 141, "symmetry": "Au (∥ b)", "relative_intensity": 0, "raman_active": false, "kinetic_energy": "Ca 66%, O 24%"}, {"frequency_cm-1": 143, "symmetry": "Bg", "relative_intensity": null, "raman_active": true, "kinetic_energy": "O 58%, Ca 30%"}, {"frequency_cm-1": 144, "symmetry": "Ag", "relative_intensity": null, "raman_active": true, "kinetic_energy": "Ca 63%, O 20%"}, {"frequency_cm-1": 145, "symmetry": "Au (∥ b)", "relative_intensity": 0, "raman_active": false, "kinetic_energy": "Ca 53%, O 30%"}, {"frequency_cm-1": 145, "symmetry": "Ag", "relative_intensity": null, "raman_active": true, "kinetic_energy": "Ca 48%, O 42%"}, {"frequency_cm-1": 152, "symmetry": "Bu (⊥ b)", "relative_intensity": 4, "raman_active": false, "kinetic_energy": "Ca 57%, O 26%"}, {"frequency_cm-1": 156, "symmetry": "Bg", "relative_intensity": null, "raman_active": true, "kinetic_energy": "Ca 46%, O 39%"}, {"frequency_cm-1": 157, "symmetry": "Au (∥ b)", "relative_intensity": 0, "raman_active": false, "kinetic_energy": "O 45%, Ca 32%"}, {"frequency_cm-1": 158, "symmetry": "Bu (⊥ b)", "relative_intensity": 4, "raman_active": false, "kinetic_energy": "Ca 48%, O 39%"}, {"frequency_cm-1": 160, "symmetry": "Ag", "relative_intensity": null, "raman_active": true, "kinetic_energy": "O 59%, Ca 32%"}, {"frequency_cm-1": 160, "symmetry": "Bg", "relative_intensity": null, "raman_active": true, "kinetic_energy": "Ca 79%"}, {"frequency_cm-1": 163, "symmetry": "Bg", "relative_intensity": null, "raman_active": true, "kinetic_energy": "O 65%, Ca 26%"}, {"frequency_cm-1": 163, "symmetry": "Bu (⊥ b)", "relative_intensity": 0, "raman_active": false, "kinetic_energy": "Ca 55%, O 30%"}, {"frequency_cm-1": 165, "symmetry": "Au (∥ b)", "relative_intensity": 0, "raman_active": false, "kinetic_energy": "Ca 44%, O 41%"}, {"frequency_cm-1": 165, "symmetry": "Ag", "relative_intensity": null, "raman_active": true, "kinetic_energy": "Ca 64%, O 22%"}, {"frequency_cm-1": 167, "symmetry": "Bu (⊥ b)", "relative_intensity": 2, "raman_active": false, "kinetic_energy": "Ca 71%, O 20%"}, {"frequency_cm-1": 167, "symmetry": "Au (∥ b)", "relative_intensity": 0, "raman_active": false, "kinetic_energy": "Ca 50%, O 31%"}, {"frequency_cm-1": 170, "symmetry": "Ag", "relative_intensity": null, "raman_active": true, "kinetic_energy": "Ca 75%, O 19%"}, {"frequency_cm-1": 171, "symmetry": "Bg", "relative_intensity": null, "raman_active": true, "kinetic_energy": "Ca 66%, O 23%"}, {"frequency_cm-1": 174, "symmetry": "Bu (⊥ b)", "relative_intensity": 0, "raman_active": false, "kinetic_energy": "O 50%, Ca 38%"}, {"frequency_cm-1": 176, "symmetry": "Ag", "relative_intensity": null, "raman_active": true, "kinetic_energy": "Ca 74%, O 17%"}, {"frequency_cm-1": 180, "symmetry": "Au (∥ b)", "relative_intensity": 0, "raman_active": false, "kinetic_energy": "Ca 75%"}, {"frequency_cm-1": 188, "symmetry": "Bg", "relative_intensity": null, "raman_active": true, "kinetic_energy": "Ca 51%, O 28%"}, {"frequency_cm-1": 194, "symmetry": "Ag", "relative_intensity": null, "raman_active": true, "kinetic_energy": "Ca 44%, O 40%"}, {"frequency_cm-1": 197, "symmetry": "Bg", "relative_intensity": null, "raman_active": true, "kinetic_energy": "Ca 71%, O 20%"}, {"frequency_cm-1": 199, "symmetry": "Au (∥ b)", "relative_intensity": 0, "raman_active": false, "kinetic_energy": "Ca 59%, O 27%"}, {"frequency_cm-1": 202, "symmetry": "Ag", "relative_intensity": null, "raman_active": true, "kinetic_energy": "Ca 47%, O 36%"}, {"frequency_cm-1": 203, "symmetry": "Bu (⊥ b)", "relative_intensity": 6, "raman_active": false, "kinetic_energy": "Ca 73%, O 20%"}, {"frequency_cm-1": 210, "symmetry": "Bg", "relative_intensity": null, "raman_active": true, "kinetic_energy": "Ca 59%, F 24%, O 16%"}, {"frequency_cm-1": 210, "symmetry": "Au (∥ b)", "relative_intensity": 0, "raman_active": false, "kinetic_energy": "O 44%, Ca 37%"}, {"frequency_cm-1": 214, "symmetry": "Bg", "relative_intensity": null, "raman_active": true, "kinetic_energy": "Ca 54%, O 31%"}, {"frequency_cm-1": 216, "symmetry": "Ag", "relative_intensity": null, "raman_active": true, "kinetic_energy": "O 48%, Ca 37%"}, {"frequency_cm-1": 217, "symmetry": "Au (∥ b)", "relative_intensity": 0, "raman_active": false, "kinetic_energy": "Ca 48%, O 44%"}, {"frequency_cm-1": 220, "symmetry": "Bu (⊥ b)", "relative_intensity": 7, "raman_active": false, "kinetic_energy": "Ca 50%, O 26%, F 18%"}, {"frequency_cm-1": 222, "symmetry": "Au (∥ b)", "relative_intensity": 0, "raman_active": false, "kinetic_energy": "Ca 37%, O 27%, F 25%"}, {"frequency_cm-1": 222, "symmetry": "Bu (⊥ b)", "relative_intensity": 7, "raman_active": false, "kinetic_energy": "Ca 47%, O 32%, F 17%"}, {"frequency_cm-1": 225, "symmetry": "Bg", "relative_intensity": null, "raman_active": true, "kinetic_energy": "Ca 49%, O 31%"}, {"frequency_cm-1": 228, "symmetry": "Bu (⊥ b)", "relative_intensity": 0, "raman_active": false, "kinetic_energy": "Ca 35%, F 30%, O 30%"}, {"frequency_cm-1": 232, "symmetry": "Ag", "relative_intensity": null, "raman_active": true, "kinetic_energy": "Ca 42%, F 34%, O 20%"}, {"frequency_cm-1": 235, "symmetry": "Au (∥ b)", "relative_intensity": 1, "raman_active": false, "kinetic_energy": "Ca 52%, O 24%, F 23%"}, {"frequency_cm-1": 236, "symmetry": "Bg", "relative_intensity": null, "raman_active": true, "kinetic_energy": "Ca 40%, O 27%, F 18%"}, {"frequency_cm-1": 236, "symmetry": "Ag", "relative_intensity": null, "raman_active": true, "kinetic_energy": "F 42%, Ca 37%, O 20%"}, {"frequency_cm-1": 237, "symmetry": "Bu (⊥ b)", "relative_intensity": 7, "raman_active": false, "kinetic_energy": "Ca 51%, O 26%"}, {"frequency_cm-1": 240, "symmetry": "Au (∥ b)", "relative_intensity": 24, "raman_active": false, "kinetic_energy": "Ca 43%, O 27%, F 24%"}, {"frequency_cm-1": 241, "symmetry": "Ag", "relative_intensity": null, "raman_active": true, "kinetic_energy": "Ca 41%, O 33%, F 21%"}, {"frequency_cm-1": 243, "symmetry": "Bg", "relative_intensity": null, "raman_active": true, "kinetic_energy": "F 50%, Ca 29%, O 16%"}, {"frequency_cm-1": 245, "symmetry": "Bu (⊥ b)", "relative_intensity": 19, "raman_active": false, "kinetic_energy": "F 43%, Ca 40%"}, {"frequency_cm-1": 248, "symmetry": "Bu (⊥ b)", "relative_intensity": 0, "raman_active": false, "kinetic_energy": "Ca 40%, F 33%, O 21%"}, {"frequency_cm-1": 250, "symmetry": "Au (∥ b)", "relative_intensity": 8, "raman_active": false, "kinetic_energy": "F 49%, Ca 29%, O 20%"}, {"frequency_cm-1": 251, "symmetry": "Bg", "relative_intensity": null, "raman_active": true, "kinetic_energy": "Ca 39%, O 28%, F 22%"}, {"frequency_cm-1": 253, "symmetry": "Ag", "relative_intensity": null, "raman_active": true, "kinetic_energy": "Ca 44%, O 36%"}, {"frequency_cm-1": 257, "symmetry": "Ag", "relative_intensity": null, "raman_active": true, "kinetic_energy": "Ca 47%, O 25%, F 22%"}, {"frequency_cm-1": 258, "symmetry": "Au (∥ b)", "relative_intensity": 2, "raman_active": false, "kinetic_energy": "Ca 40%, F 40%, O 17%"}, {"frequency_cm-1": 261, "symmetry": "Bu (⊥ b)", "relative_intensity": 4, "raman_active": false, "kinetic_energy": "F 46%, Ca 34%, O 17%"}, {"frequency_cm-1": 261, "symmetry": "Bg", "relative_intensity": null, "raman_active": true, "kinetic_energy": "F 51%, Ca 37%"}, {"frequency_cm-1": 264, "symmetry": "Bu (⊥ b)", "relative_intensity": 7, "raman_active": false, "kinetic_energy": "O 33%, F 32%, Ca 28%"}, {"frequency_cm-1": 266, "symmetry": "Ag", "relative_intensity": null, "raman_active": true, "kinetic_energy": "F 48%, O 28%, Ca 23%"}, {"frequency_cm-1": 266, "symmetry": "Bg", "relative_intensity": null, "raman_active": true, "kinetic_energy": "Ca 49%, O 36%"}, {"frequency_cm-1": 268, "symmetry": "Au (∥ b)", "relative_intensity": 13, "raman_active": false, "kinetic_energy": "F 44%, Ca 36%, O 17%"}, {"frequency_cm-1": 271, "symmetry": "Bu (⊥ b)", "relative_intensity": 1, "raman_active": false, "kinetic_energy": "Ca 39%, F 32%, O 26%"}, {"frequency_cm-1": 273, "symmetry": "Bg", "relative_intensity": null, "raman_active": true, "kinetic_energy": "F 49%, O 28%, Ca 20%"}, {"frequency_cm-1": 274, "symmetry": "Au (∥ b)", "relative_intensity": 12, "raman_active": false, "kinetic_energy": "Ca 42%, O 35%, F 16%"}, {"frequency_cm-1": 279, "symmetry": "Bu (⊥ b)", "relative_intensity": 5, "raman_active": false, "kinetic_energy": "F 49%, Ca 26%, O 21%"}, {"frequency_cm-1": 280, "symmetry": "Au (∥ b)", "relative_intensity": 0, "raman_active": false, "kinetic_energy": "O 48%, Ca 20%, F 16%"}, {"frequency_cm-1": 283, "symmetry": "Bg", "relative_intensity": null, "raman_active": true, "kinetic_energy": "F 57%, Ca 24%, O 17%"}, {"frequency_cm-1": 285, "symmetry": "Ag", "relative_intensity": null, "raman_active": true, "kinetic_energy": "F 71%, Ca 20%"}, {"frequency_cm-1": 288, "symmetry": "Au (∥ b)", "relative_intensity": 0, "raman_active": false, "kinetic_energy": "Ca 53%, F 36%"}, {"frequency_cm-1": 289, "symmetry": "Ag", "relative_intensity": null, "raman_active": true, "kinetic_energy": "F 51%, Ca 36%"}, {"frequency_cm-1": 291, "symmetry": "Bu (⊥ b)", "relative_intensity": 16, "raman_active": false, "kinetic_energy": "F 38%, Ca 37%, O 23%"}, {"frequency_cm-1": 292, "symmetry": "Bg", "relative_intensity": null, "raman_active": true, "kinetic_energy": "Ca 46%, O 33%, F 16%"}, {"frequency_cm-1": 294, "symmetry": "Ag", "relative_intensity": null, "raman_active": true, "kinetic_energy": "Ca 44%, F 27%, O 26%"}, {"frequency_cm-1": 298, "symmetry": "Bu (⊥ b)", "relative_intensity": 8, "raman_active": false, "kinetic_energy": "Ca 43%, O 40%, F 17%"}, {"frequency_cm-1": 299, "symmetry": "Bg", "relative_intensity": null, "raman_active": true, "kinetic_energy": "F 47%, O 25%, Ca 24%"}, {"frequency_cm-1": 302, "symmetry": "Ag", "relative_intensity": null, "raman_active": true, "kinetic_energy": "Ca 53%, F 22%, O 21%"}, {"frequency_cm-1": 303, "symmetry": "Bu (⊥ b)", "relative_intensity": 22, "raman_active": false, "kinetic_energy": "Ca 35%, F 35%, O 29%"}, {"frequency_cm-1": 306, "symmetry": "Bg", "relative_intensity": null, "raman_active": true, "kinetic_energy": "Ca 45%, O 29%, F 22%"}, {"frequency_cm-1": 306, "symmetry": "Au (∥ b)", "relative_intensity": 2, "raman_active": false, "kinetic_energy": "F 51%, Ca 26%, O 18%"}, {"frequency_cm-1": 310, "symmetry": "Au (∥ b)", "relative_intensity": 9, "raman_active": false, "kinetic_energy": "Ca 46%, F 27%, O 25%"}, {"frequency_cm-1": 315, "symmetry": "Ag", "relative_intensity": null, "raman_active": true, "kinetic_energy": "Ca 54%, O 23%, F 22%"}, {"frequency_cm-1": 317, "symmetry": "Bg", "relative_intensity": null, "raman_active": true, "kinetic_energy": "Ca 48%, O 34%"}, {"frequency_cm-1": 327, "symmetry": "Au (∥ b)", "relative_intensity": 0, "raman_active": false, "kinetic_energy": "F 51%, O 27%, Ca 21%"}, {"frequency_cm-1": 329, "symmetry": "Au (∥ b)", "relative_intensity": 0, "raman_active": false, "kinetic_energy": "F 43%, Ca 34%, O 21%"}, {"frequency_cm-1": 332, "symmetry": "Ag", "relative_intensity": null, "raman_active": true, "kinetic_energy": "F 49%, O 27%, Ca 22%"}, {"frequency_cm-1": 334, "symmetry": "Bg", "relative_intensity": null, "raman_active": true, "kinetic_energy": "F 55%, O 24%, Ca 18%"}, {"frequency_cm-1": 336, "symmetry": "Bu (⊥ b)", "relative_intensity": 9, "raman_active": false, "kinetic_energy": "O 35%, F 31%, Ca 29%"}, {"frequency_cm-1": 337, "symmetry": "Bg", "relative_intensity": null, "raman_active": true, "kinetic_energy": "O 56%, F 24%, Ca 17%"}, {"frequency_cm-1": 339, "symmetry": "Bu (⊥ b)", "relative_intensity": 1, "raman_active": false, "kinetic_energy": "O 73%", "motion": "bends Si₂O₇ groups"}, {"frequency_cm-1": 341, "symmetry": "Au (∥ b)", "relative_intensity": 0, "raman_active": false, "kinetic_energy": "O 66%, Ca 20%", "motion": "bends Si₂O₇ groups"}, {"frequency_cm-1": 345, "symmetry": "Ag", "relative_intensity": null, "raman_active": true, "kinetic_energy": "O 49%, F 43%"}, {"frequency_cm-1": 348, "symmetry": "Ag", "relative_intensity": null, "raman_active": true, "kinetic_energy": "O 41%, Ca 29%, F 29%"}, {"frequency_cm-1": 348, "symmetry": "Bu (⊥ b)", "relative_intensity": 0, "raman_active": false, "kinetic_energy": "O 70%, Ca 16%", "motion": "bends Si₂O₇ groups"}, {"frequency_cm-1": 351, "symmetry": "Bg", "relative_intensity": null, "raman_active": true, "kinetic_energy": "O 42%, F 37%"}, {"frequency_cm-1": 357, "symmetry": "Bg", "relative_intensity": null, "raman_active": true, "kinetic_energy": "O 63%, Ca 22%", "motion": "bends Si₂O₇ groups"}, {"frequency_cm-1": 360, "symmetry": "Ag", "relative_intensity": null, "raman_active": true, "kinetic_energy": "O 72%", "motion": "bends Si₂O₇ groups"}, {"frequency_cm-1": 360, "symmetry": "Au (∥ b)", "relative_intensity": 0, "raman_active": false, "kinetic_energy": "O 71%", "motion": "bends Si₂O₇ groups"}, {"frequency_cm-1": 367, "symmetry": "Bu (⊥ b)", "relative_intensity": 2, "raman_active": false, "kinetic_energy": "O 57%, F 16%", "motion": "bends Si₂O₇ groups"}, {"frequency_cm-1": 368, "symmetry": "Bg", "relative_intensity": null, "raman_active": true, "kinetic_energy": "O 58%, F 19%", "motion": "bends Si₂O₇ groups"}, {"frequency_cm-1": 371, "symmetry": "Bu (⊥ b)", "relative_intensity": 0, "raman_active": false, "kinetic_energy": "Ca 39%, F 33%, O 25%"}, {"frequency_cm-1": 375, "symmetry": "Au (∥ b)", "relative_intensity": 0, "raman_active": false, "kinetic_energy": "O 74%, Si 20%", "motion": "bends Si₂O₇ groups"}, {"frequency_cm-1": 383, "symmetry": "Ag", "relative_intensity": null, "raman_active": true, "kinetic_energy": "O 65%, Si 24%", "motion": "bends Si₂O₇ groups"}, {"frequency_cm-1": 391, "symmetry": "Au (∥ b)", "relative_intensity": 1, "raman_active": false, "kinetic_energy": "O 84%", "motion": "bends Si₂O₇ groups"}, {"frequency_cm-1": 406, "symmetry": "Bg", "relative_intensity": null, "raman_active": true, "kinetic_energy": "O 91%", "motion": "bends Si₂O₇ groups"}, {"frequency_cm-1": 409, "symmetry": "Ag", "relative_intensity": null, "raman_active": true, "kinetic_energy": "O 89%", "motion": "bends Si₂O₇ groups"}, {"frequency_cm-1": 422, "symmetry": "Bu (⊥ b)", "relative_intensity": 0, "raman_active": false, "kinetic_energy": "O 83%", "motion": "bends Si₂O₇ groups"}, {"frequency_cm-1": 435, "symmetry": "Au (∥ b)", "relative_intensity": 2, "raman_active": false, "kinetic_energy": "O 89%", "motion": "bends Si₂O₇ groups"}, {"frequency_cm-1": 435, "symmetry": "Ag", "relative_intensity": null, "raman_active": true, "kinetic_energy": "O 90%", "motion": "bends Si₂O₇ groups"}, {"frequency_cm-1": 440, "symmetry": "Bu (⊥ b)", "relative_intensity": 0, "raman_active": false, "kinetic_energy": "O 91%", "motion": "bends Si₂O₇ groups"}, {"frequency_cm-1": 447, "symmetry": "Bg", "relative_intensity": null, "raman_active": true, "kinetic_energy": "O 84%", "motion": "bends Si₂O₇ groups"}, {"frequency_cm-1": 463, "symmetry": "Ag", "relative_intensity": null, "raman_active": true, "kinetic_energy": "O 68%, Si 30%", "motion": "bends Si₂O₇ groups"}, {"frequency_cm-1": 463, "symmetry": "Bu (⊥ b)", "relative_intensity": 45, "raman_active": false, "kinetic_energy": "O 67%, Si 30%", "motion": "bends Si₂O₇ groups"}, {"frequency_cm-1": 464, "symmetry": "Bg", "relative_intensity": null, "raman_active": true, "kinetic_energy": "O 70%, Si 27%", "motion": "bends Si₂O₇ groups"}, {"frequency_cm-1": 465, "symmetry": "Au (∥ b)", "relative_intensity": 0, "raman_active": false, "kinetic_energy": "O 69%, Si 29%", "motion": "bends Si₂O₇ groups"}, {"frequency_cm-1": 481, "symmetry": "Bu (⊥ b)", "relative_intensity": 6, "raman_active": false, "kinetic_energy": "O 70%, Si 28%", "motion": "bends Si₂O₇ groups"}, {"frequency_cm-1": 481, "symmetry": "Bg", "relative_intensity": null, "raman_active": true, "kinetic_energy": "O 69%, Si 29%", "motion": "bends Si₂O₇ groups"}, {"frequency_cm-1": 488, "symmetry": "Ag", "relative_intensity": null, "raman_active": true, "kinetic_energy": "O 66%, Si 29%", "motion": "bends Si₂O₇ groups"}, {"frequency_cm-1": 488, "symmetry": "Au (∥ b)", "relative_intensity": 0, "raman_active": false, "kinetic_energy": "O 66%, Si 28%", "motion": "bends Si₂O₇ groups"}, {"frequency_cm-1": 502, "symmetry": "Au (∥ b)", "relative_intensity": 0, "raman_active": false, "kinetic_energy": "O 68%, Si 28%", "motion": "bends Si₂O₇ groups"}, {"frequency_cm-1": 503, "symmetry": "Ag", "relative_intensity": null, "raman_active": true, "kinetic_energy": "O 68%, Si 28%", "motion": "bends Si₂O₇ groups"}, {"frequency_cm-1": 506, "symmetry": "Bg", "relative_intensity": null, "raman_active": true, "kinetic_energy": "O 65%, Si 29%", "motion": "bends Si₂O₇ groups"}, {"frequency_cm-1": 506, "symmetry": "Bu (⊥ b)", "relative_intensity": 3, "raman_active": false, "kinetic_energy": "O 65%, Si 30%", "motion": "bends Si₂O₇ groups"}, {"frequency_cm-1": 526, "symmetry": "Bu (⊥ b)", "relative_intensity": 0, "raman_active": false, "kinetic_energy": "O 79%, Si 19%", "motion": "bends Si₂O₇ groups"}, {"frequency_cm-1": 531, "symmetry": "Au (∥ b)", "relative_intensity": 10, "raman_active": false, "kinetic_energy": "O 77%, Si 18%", "motion": "bends Si₂O₇ groups"}, {"frequency_cm-1": 535, "symmetry": "Ag", "relative_intensity": null, "raman_active": true, "kinetic_energy": "O 79%, Si 18%", "motion": "bends Si₂O₇ groups"}, {"frequency_cm-1": 546, "symmetry": "Bu (⊥ b)", "relative_intensity": 8, "raman_active": false, "kinetic_energy": "O 69%, Si 26%", "motion": "bends Si₂O₇ groups"}, {"frequency_cm-1": 549, "symmetry": "Bg", "relative_intensity": null, "raman_active": true, "kinetic_energy": "O 81%", "motion": "bends Si₂O₇ groups"}, {"frequency_cm-1": 550, "symmetry": "Ag", "relative_intensity": null, "raman_active": true, "kinetic_energy": "O 71%, Si 25%", "motion": "bends Si₂O₇ groups"}, {"frequency_cm-1": 552, "symmetry": "Au (∥ b)", "relative_intensity": 0, "raman_active": false, "kinetic_energy": "O 79%, Si 18%", "motion": "bends Si₂O₇ groups"}, {"frequency_cm-1": 562, "symmetry": "Bg", "relative_intensity": null, "raman_active": true, "kinetic_energy": "O 77%, Si 17%", "motion": "bends Si₂O₇ groups"}, {"frequency_cm-1": 645, "symmetry": "Bu (⊥ b)", "relative_intensity": 0, "raman_active": false, "kinetic_energy": "Si 60%, O 38%", "motion": "stretches Si–O symmetrically"}, {"frequency_cm-1": 649, "symmetry": "Au (∥ b)", "relative_intensity": 2, "raman_active": false, "kinetic_energy": "Si 58%, O 41%", "motion": "stretches Si–O symmetrically"}, {"frequency_cm-1": 650, "symmetry": "Ag", "relative_intensity": null, "raman_active": true, "kinetic_energy": "Si 58%, O 41%", "motion": "stretches Si–O symmetrically"}, {"frequency_cm-1": 650, "symmetry": "Bg", "relative_intensity": null, "raman_active": true, "kinetic_energy": "Si 56%, O 42%", "motion": "stretches Si–O symmetrically"}, {"frequency_cm-1": 841, "symmetry": "Ag", "relative_intensity": null, "raman_active": true, "kinetic_energy": "O 88%", "motion": "stretches Si–O"}, {"frequency_cm-1": 842, "symmetry": "Au (∥ b)", "relative_intensity": 0, "raman_active": false, "kinetic_energy": "O 88%", "motion": "stretches Si–O"}, {"frequency_cm-1": 848, "symmetry": "Bu (⊥ b)", "relative_intensity": 42, "raman_active": false, "kinetic_energy": "O 88%", "motion": "stretches Si–O"}, {"frequency_cm-1": 849, "symmetry": "Bg", "relative_intensity": null, "raman_active": true, "kinetic_energy": "O 88%", "motion": "stretches Si–O"}, {"frequency_cm-1": 906, "symmetry": "Bu (⊥ b)", "relative_intensity": 0, "raman_active": false, "kinetic_energy": "O 80%, Si 19%", "motion": "stretches Si–O symmetrically"}, {"frequency_cm-1": 909, "symmetry": "Ag", "relative_intensity": null, "raman_active": true, "kinetic_energy": "O 81%, Si 19%", "motion": "stretches Si–O symmetrically"}, {"frequency_cm-1": 912, "symmetry": "Bg", "relative_intensity": null, "raman_active": true, "kinetic_energy": "O 81%, Si 18%", "motion": "stretches Si–O symmetrically"}, {"frequency_cm-1": 916, "symmetry": "Au (∥ b)", "relative_intensity": 1, "raman_active": false, "kinetic_energy": "O 82%, Si 18%", "motion": "stretches Si–O symmetrically"}, {"frequency_cm-1": 947, "symmetry": "Bg", "relative_intensity": null, "raman_active": true, "kinetic_energy": "O 59%, Si 41%", "motion": "stretches Si–O antisymmetrically"}, {"frequency_cm-1": 948, "symmetry": "Bu (⊥ b)", "relative_intensity": 5, "raman_active": false, "kinetic_energy": "O 60%, Si 40%", "motion": "stretches Si–O antisymmetrically"}, {"frequency_cm-1": 950, "symmetry": "Ag", "relative_intensity": null, "raman_active": true, "kinetic_energy": "O 55%, Si 45%", "motion": "stretches Si–O antisymmetrically"}, {"frequency_cm-1": 950, "symmetry": "Au (∥ b)", "relative_intensity": 92, "raman_active": false, "kinetic_energy": "O 56%, Si 44%", "motion": "stretches Si–O antisymmetrically"}, {"frequency_cm-1": 965, "symmetry": "Au (∥ b)", "relative_intensity": 0, "raman_active": false, "kinetic_energy": "O 60%, Si 40%", "motion": "stretches Si–O antisymmetrically"}, {"frequency_cm-1": 968, "symmetry": "Ag", "relative_intensity": null, "raman_active": true, "kinetic_energy": "O 61%, Si 39%", "motion": "stretches Si–O antisymmetrically"}, {"frequency_cm-1": 969, "symmetry": "Bu (⊥ b)", "relative_intensity": 100, "raman_active": false, "kinetic_energy": "O 56%, Si 44%", "motion": "stretches Si–O antisymmetrically"}, {"frequency_cm-1": 982, "symmetry": "Ag", "relative_intensity": null, "raman_active": true, "kinetic_energy": "O 56%, Si 44%", "motion": "stretches Si–O antisymmetrically"}, {"frequency_cm-1": 982, "symmetry": "Au (∥ b)", "relative_intensity": 0, "raman_active": false, "kinetic_energy": "O 55%, Si 44%", "motion": "stretches Si–O antisymmetrically"}, {"frequency_cm-1": 985, "symmetry": "Bg", "relative_intensity": null, "raman_active": true, "kinetic_energy": "O 57%, Si 43%", "motion": "stretches Si–O antisymmetrically"}, {"frequency_cm-1": 989, "symmetry": "Bu (⊥ b)", "relative_intensity": 4, "raman_active": false, "kinetic_energy": "O 58%, Si 42%", "motion": "stretches Si–O antisymmetrically"}, {"frequency_cm-1": 998, "symmetry": "Ag", "relative_intensity": null, "raman_active": true, "kinetic_energy": "O 56%, Si 44%", "motion": "stretches Si–O antisymmetrically"}, {"frequency_cm-1": 1013, "symmetry": "Bg", "relative_intensity": null, "raman_active": true, "kinetic_energy": "O 56%, Si 44%", "motion": "stretches Si–O antisymmetrically"}, {"frequency_cm-1": 1021, "symmetry": "Au (∥ b)", "relative_intensity": 0, "raman_active": false, "kinetic_energy": "O 86%", "motion": "stretches Si–O antisymmetrically"}, {"frequency_cm-1": 1022, "symmetry": "Ag", "relative_intensity": null, "raman_active": true, "kinetic_energy": "O 85%, Si 15%", "motion": "stretches Si–O antisymmetrically"}, {"frequency_cm-1": 1024, "symmetry": "Bu (⊥ b)", "relative_intensity": 26, "raman_active": false, "kinetic_energy": "O 83%, Si 16%", "motion": "stretches Si–O antisymmetrically"}, {"frequency_cm-1": 1024, "symmetry": "Bg", "relative_intensity": null, "raman_active": true, "kinetic_energy": "O 82%, Si 18%", "motion": "stretches Si–O antisymmetrically"}, {"frequency_cm-1": 1034, "symmetry": "Bu (⊥ b)", "relative_intensity": 10, "raman_active": false, "kinetic_energy": "O 58%, Si 41%", "motion": "stretches Si–O antisymmetrically"}, {"frequency_cm-1": 1040, "symmetry": "Bg", "relative_intensity": null, "raman_active": true, "kinetic_energy": "O 57%, Si 42%", "motion": "stretches Si–O antisymmetrically"}, {"frequency_cm-1": 1063, "symmetry": "Au (∥ b)", "relative_intensity": 7, "raman_active": false, "kinetic_energy": "O 55%, Si 45%", "motion": "stretches Si–O antisymmetrically"}]}, "structure": {"cell": {"a": 7.524, "b": 10.527, "c": 10.88, "beta": 109.5}, "sites": [["Ca", "4e", 0.0296, 0.0847, 0.3159], ["Ca", "4e", 0.1639, 0.6326, 0.586], ["Ca", "4e", 0.3298, 0.1351, 0.9239], ["Ca", "4e", 0.4703, 0.5964, 0.2007], ["Si", "4e", 0.227, 0.194, 0.6326], ["Si", "4e", 0.3477, 0.6918, 0.8778], ["O", "4e", 0.0887, 0.2358, 0.4904], ["O", "4e", 0.2184, 0.0467, 0.67], ["O", "4e", 0.2291, 0.2187, 0.2559], ["O", "4e", 0.2209, 0.7195, 0.2599], ["O", "4e", 0.3024, 0.5447, 0.8374], ["O", "4e", 0.3612, 0.7324, 0.0242], ["O", "4e", 0.4363, 0.2292, 0.6209], ["F", "4e", 0.0748, -0.0005, 0.8968], ["F", "4e", 0.4274, 0.505, 0.6003]], "relaxed_in": "r²SCAN", "starting_structure": "a measured one from the Crystallography Open Database"}, "ground_state": {"method": "r²SCAN", "program": "dft", "energy_above_hull_meV_per_atom": 0, "magnetic_order": "none"}, "notes_on_the_results": {"notes": ["The second strongest line, at 950 cm⁻¹, is 92% as strong as the strongest, so a small error could make them change places.", "The Born charges, as means over directions and each element's atoms, are 2.37 for Ca, 2.92 for Si, −1.83 for O and −1.26 for F. A line's dipole needn't follow from the mean Born charges, since their principal values run from −2.93 to −1.30 for O."]}, "run_times": {"this_property": ["r²SCAN DFPT Γ-point phonons, permittivity and Born charges with their ground state (60 atoms, 20 k-points, further k-points of its own for the field's response): 6.3 min on 16 vCPUs (AMD EPYC)."]}}